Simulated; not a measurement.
{"material": "amorphous La₀.₉Nb₀.₁O₁.₆ on GaN", "family": "amorphous insulators on GaN and silicon carbide", "design": {"channel": "GaN", "host": "La", "guest": "Nb", "share": 0.1, "nitrogen": 0}, "what": "one cell of amorphous La₀.₉Nb₀.₁O₁.₆", "formula": "La32Nb4O58", "method": "Quenched from the melt with the learned potential PET-MAD, which also gave the vibrations, and relaxed with its cell in r²SCAN (our DFT code). The gap with vibrations is from one snapshot, so its difference from the gap at rest is noisy. A gap is at Γ. It passes over one filled level for every 20 anions, and up to as many empty ones that are spread over fewer than ten atoms. The optical permittivity is from r²SCAN in VASP.", "check_against_measurements": {"summary": "Barriers for holes were compared with 18 photoemission values from three groups, mostly of simple oxides on GaN. A change of insulator within one group's values was 0.63 eV off, against 1.03 eV for predicting no change, but among the metal oxides alone it was hardly better than predicting no change. Barriers for electrons failed the same check (1.6 eV off, no better than no change), and oxynitrides, the interface's own dipole and the other properties are unchecked.", "properties": {"barrier for holes": {"bar": "missed, with an error in a change of 0.63 eV, where 0.5 was allowed and predicting no change gives 1.03", "least_change_taken_as_resolved": "0.65 eV"}}, "failed": {"barrier for electrons": "an error in a change of 1.63 eV, against a bar of 0.50 and 1.60 for predicting no change"}}, "known_limit": "Against 12 measured cases on GaN and SiC, ten of this method's conduction edges were within about 0.8 eV, as often high as low. MgO's was about 3 eV too low, and that of an oxide of Al and Ti 1.5 eV too high. So a change in the barrier for electrons between insulators was no better than predicting none.", "caveats": ["By our own rule, a cell is partly crystallised if its cations' strongest Bragg peak is over half a perfect crystal's. Glassy ones have 0.15 to 0.4 of it, and some lie between.", "The hybrid's gaps of these glasses can miss those of real films by about 2 eV either way. Silica's is 9.9 eV against a measured 8.9 (Afanas'ev and Stesmans, 2000), and MgO's barriers on GaN are 2.3 eV for holes and 0.1 for electrons, against a measured 1.2 and 2.8 (Supardan and colleagues, 2019)."], "quench_ps": 13.8, "partly_crystallised": false, "density_g_cm3": 6.084, "optical_permittivity_zz": 4.264, "gap_ev": {"r2scan": 4.016, "hse06": 4.959, "dielectric_dependent_pbe0": 5.581, "dielectric_dependent_pbe0_with_vibrations": 5.296}, "cations": {"La": {"anions_around": 6.688, "median_bond_angstrom": 2.477}, "Nb": {"anions_around": 5.25, "median_bond_angstrom": 1.958}}, "largest_force_left_ev_angstrom": 0.053, "structure_from_learned_potential": {"lattice_angstrom": [[11.564, 0.0, 0.0], [0.0, 11.564, 0.0], [0.0, 0.0, 11.564]], "sites_fractional": [["La", 0.4434, 0.863, 0.8948], ["La", 0.7904, 0.024, 0.4291], ["O", 0.8638, 0.6497, 0.5346], ["La", 0.0213, 0.5336, 0.1126], ["O", 0.3687, 0.1582, 0.2824], ["O", 0.8459, 0.3953, 0.1335], ["O", 0.374, 0.6697, 0.8891], ["La", 0.6778, 0.2742, 0.636], ["O", 0.2529, 0.5467, 0.1914], ["La", 0.493, 0.5002, 0.471], ["O", 0.3184, 0.4492, 0.7553], ["O", 0.1484, 0.8174, 0.7144], ["La", 0.9856, 0.2403, 0.1877], ["O", 0.8144, 0.9382, 0.9473], ["O", 0.6409, 0.6342, 0.4239], ["O", 0.4308, 0.4936, 0.0416], ["O", 0.483, 0.3195, 0.5506], ["O", 0.6452, 0.2473, 0.037], ["O", 0.9482, 0.2893, 0.7538], ["O", 0.1708, 0.598, 0.9763], ["La", 0.0428, 0.7302, 0.8753], ["O", 0.5217, 0.301, 0.8002], ["La", 0.2858, 0.6543, 0.6739], ["O", 0.9545, 0.404, 0.5373], ["La", 0.9065, 0.5185, 0.7037], ["O", 0.6738, 0.5182, 0.9631], ["La", 0.6297, 0.4389, 0.1396], ["O", 0.1, 0.5804, 0.729], ["O", 0.6092, 0.103, 0.5403], ["Nb", 0.002, 0.2369, 0.6079], ["La", 0.1513, 0.9047, 0.1158], ["La", 0.27, 0.7189, 0.3331], ["La", 0.5418, 0.2158, 0.373], ["La", 0.449, 0.9606, 0.198], ["O", 0.3548, 0.7518, 0.1197], ["O", 0.4927, 0.6086, 0.6498], ["O", 0.408, 0.0948, 0.8236], ["La", 0.2309, 0.9961, 0.7173], ["O", 0.8988, 0.1761, 0.0119], ["O", 0.7051, 0.4692, 0.7005], ["La", 0.1421, 0.4098, 0.854], ["La", 0.4822, 0.94, 0.525], ["La", 0.9534, 0.0662, 0.8509], ["O", 0.1854, 0.2087, 0.8102], ["O", 0.6825, 0.3561, 0.4302], ["O", 0.3293, 0.9678, 0.0363], ["La", 0.6943, 0.9656, 0.7717], ["O", 0.4919, 0.8056, 0.3477], ["O", 0.6196, 0.7783, 0.8366], ["O", 0.7626, 0.8366, 0.326], ["O", 0.2711, 0.9254, 0.2984], ["O", 0.9377, 0.7073, 0.0496], ["La", 0.8098, 0.3421, 0.934], ["La", 0.3129, 0.3471, 0.1853], ["Nb", 0.6395, 0.7471, 0.2871], ["O", 0.8674, 0.7062, 0.783], ["O", 0.5733, 0.0243, 0.9681], ["O", 0.3236, 0.0738, 0.5491], ["O", 0.6137, 0.0501, 0.2799], ["O", 0.6583, 0.8737, 0.5809], ["La", 0.2066, 0.1063, 0.3781], ["La", 0.7482, 0.7197, 0.9877], ["La", 0.5131, 0.5074, 0.8282], ["La", 0.9571, 0.7445, 0.3301], ["O", 0.4834, 0.4009, 0.2819], ["O", 0.7115, 0.6173, 0.2081], ["O", 0.1531, 0.3086, 0.3104], ["O", 0.9856, 0.5321, 0.3125], ["O", 0.8695, 0.9612, 0.7004], ["O", 0.3051, 0.5661, 0.4789], ["O", 0.1118, 0.7114, 0.459], ["O", 0.0584, 0.0866, 0.6411], ["O", 0.392, 0.8635, 0.6915], ["La", 0.347, 0.2583, 0.6777], ["La", 0.6791, 0.6907, 0.6395], ["La", 0.2377, 0.1431, 0.9861], ["Nb", 0.3204, 0.614, 0.0473], ["O", 0.9613, 0.9172, 0.4347], ["O", 0.1116, 0.9614, 0.9145], ["O", 0.9565, 0.4834, 0.9118], ["O", 0.6097, 0.8171, 0.1358], ["O", 0.416, 0.2338, 0.0222], ["O", 0.8668, 0.1885, 0.5337], ["La", 0.7428, 0.0555, 0.1002], ["La", 0.9791, 0.8184, 0.6034], ["O", 0.1111, 0.7408, 0.2132], ["La", 0.8087, 0.4961, 0.4015], ["O", 0.8604, 0.1052, 0.2569], ["La", 0.1261, 0.4631, 0.4431], ["Nb", 0.5335, 0.1813, 0.9192], ["O", 0.702, 0.1669, 0.8199], ["O", 0.1293, 0.0936, 0.1676], ["O", 0.1484, 0.336, 0.0474], ["O", 0.1537, 0.285, 0.5556]]}, "structure_after_r2scan": {"lattice_angstrom": [[11.836, 0.257, 0.196], [0.257, 11.699, -0.115], [0.196, -0.115, 11.333]], "sites_fractional": [["La", 0.449, 0.8624, 0.8928], ["La", 0.7908, 0.0228, 0.4321], ["O", 0.8526, 0.6322, 0.537], ["La", 0.0281, 0.527, 0.0963], ["O", 0.3808, 0.1583, 0.2861], ["O", 0.8696, 0.3967, 0.1339], ["O", 0.38, 0.6711, 0.8852], ["La", 0.6853, 0.262, 0.6508], ["O", 0.2313, 0.5532, 0.1802], ["La", 0.4812, 0.5078, 0.4744], ["O", 0.321, 0.4381, 0.7651], ["O", 0.1414, 0.8017, 0.7151], ["La", 0.9901, 0.241, 0.1996], ["O", 0.8535, 0.9286, 0.9698], ["O", 0.631, 0.6347, 0.4327], ["O", 0.417, 0.4965, 0.038], ["O", 0.4986, 0.329, 0.5559], ["O", 0.6535, 0.2438, 0.046], ["O", 0.9504, 0.2827, 0.7478], ["O", 0.1658, 0.6145, 0.9498], ["La", 0.0008, 0.787, 0.9001], ["O", 0.5358, 0.2943, 0.8063], ["La", 0.2765, 0.6482, 0.6965], ["O", 0.94, 0.3869, 0.5118], ["La", 0.8962, 0.5182, 0.7052], ["O", 0.6677, 0.5039, 0.9686], ["La", 0.5975, 0.4279, 0.1504], ["O", 0.0907, 0.5548, 0.6711], ["O", 0.6078, 0.1097, 0.5365], ["Nb", 0.9989, 0.2468, 0.589], ["La", 0.1715, 0.9243, 0.1175], ["La", 0.2582, 0.725, 0.3259], ["La", 0.5425, 0.2211, 0.3712], ["La", 0.4581, 0.9666, 0.2048], ["O", 0.3358, 0.753, 0.1136], ["O", 0.4897, 0.6084, 0.6582], ["O", 0.4281, 0.1005, 0.83], ["La", 0.2091, 0.9853, 0.6986], ["O", 0.9064, 0.1778, 0.0208], ["O", 0.7051, 0.4622, 0.6989], ["La", 0.1347, 0.398, 0.82], ["La", 0.4937, 0.9483, 0.5447], ["La", 0.9786, 0.0913, 0.8545], ["O", 0.1842, 0.1807, 0.7988], ["O", 0.6705, 0.3665, 0.3391], ["O", 0.3483, 0.9763, 0.0396], ["La", 0.7377, 0.9408, 0.8004], ["O", 0.49, 0.8174, 0.364], ["O", 0.6245, 0.7747, 0.8492], ["O", 0.7477, 0.8299, 0.323], ["O", 0.2708, 0.9318, 0.3041], ["O", 0.9141, 0.6944, 0.0654], ["La", 0.8132, 0.3464, 0.9495], ["La", 0.2975, 0.3533, 0.186], ["Nb", 0.628, 0.7429, 0.295], ["O", 0.8577, 0.7123, 0.7865], ["O", 0.5911, 0.0178, 0.9742], ["O", 0.3348, 0.0819, 0.5555], ["O", 0.6234, 0.0532, 0.2754], ["O", 0.67, 0.881, 0.611], ["La", 0.2159, 0.1171, 0.3835], ["La", 0.7299, 0.6882, 0.0068], ["La", 0.5108, 0.4979, 0.8305], ["La", 0.9467, 0.7477, 0.3013], ["O", 0.4474, 0.4101, 0.2897], ["O", 0.6898, 0.604, 0.2102], ["O", 0.1505, 0.3142, 0.3247], ["O", 0.9779, 0.543, 0.3031], ["O", 0.9297, 0.9438, 0.7366], ["O", 0.2994, 0.5841, 0.4851], ["O", 0.0969, 0.704, 0.4375], ["O", 0.0781, 0.103, 0.5613], ["O", 0.3794, 0.8724, 0.6974], ["La", 0.3682, 0.2483, 0.6821], ["La", 0.6704, 0.687, 0.6402], ["La", 0.261, 0.1512, 0.9786], ["Nb", 0.3041, 0.6182, 0.0345], ["O", 0.9349, 0.893, 0.4435], ["O", 0.1251, 0.968, 0.9137], ["O", 0.9555, 0.4763, 0.9016], ["O", 0.5932, 0.8018, 0.1408], ["O", 0.4315, 0.2354, 0.0308], ["O", 0.853, 0.1818, 0.5471], ["La", 0.757, 0.0619, 0.1079], ["La", 0.9798, 0.7839, 0.5977], ["O", 0.1053, 0.7679, 0.1961], ["La", 0.8049, 0.4931, 0.3793], ["O", 0.8752, 0.0991, 0.263], ["La", 0.1147, 0.4883, 0.4598], ["Nb", 0.5493, 0.1729, 0.925], ["O", 0.7126, 0.1491, 0.8239], ["O", 0.1489, 0.1167, 0.165], ["O", 0.1544, 0.3413, 0.0284], ["O", 0.1437, 0.3206, 0.593]]}, "run_times": ["r²SCAN and HSE06 on the channel's crystal in our DFT code (4 atoms): 11 s on 16 vCPUs (Intel Xeon).", "melt, quench and vibrations of the glass with PET-MAD, 6 runs (94 atoms): 1,575 to 2,378 s each on 4 vCPUs (AMD EPYC).", "r²SCAN relaxation of the glass in our DFT code, 6 runs (94 atoms): 323 to 930 s each on 16 vCPUs (Intel Xeon).", "levels of the glass in our DFT code, once with HSE06 and twice with dielectric-dependent PBE0, 6 runs (94 atoms): 277 to 584 s each on 16 vCPUs (AMD EPYC, Intel Xeon).", "melt and quench of the insulator on the channel with PET-MAD, 10 runs (276 atoms): 1,076 to 1,831 s each on 16 vCPUs (AMD EPYC).", "r²SCAN relaxation of the stack in our DFT code, 10 runs (366 atoms): 473 to 1,380 s each on 16 vCPUs (AMD EPYC, Intel Xeon)."]}